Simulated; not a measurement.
{"formula": "LiBiF4", "space_group": "I4_1/a", "property": "refractive index and optical absorption", "method": {"name": "r²SCAN by independent particles, moved to HSE06's gap, without excitons, local fields, phonons or spin–orbit coupling", "program": "dft", "known_error": "In our tests on 54 crystals with direct gaps over 1.2 eV, it missed the refractive index measured below the gap by 3% on average, while Abbe numbers were about a quarter too high, and absorption near the edge was often only half the measured."}, "notes": ["If p, d or f levels of Bi form a band edge, spin–orbit coupling mixes them, which can brighten a weak or forbidden transition, though not one that parity forbids, and can shrink the spread between polarisations.", "The onsets share the error of HSE06's gap. In our tests on 56 compounds of Tl, Pb or Bi, HSE06 without spin–orbit coupling missed the measured gap by 0.5 eV on average, and was usually too wide.", "Coordinates of k are in the reciprocal axes of the conventional cell.", "The remaining notes are on the crystal's structure and ground state.", "Without spin–orbit coupling, the gap in r²SCAN of a compound of Pb, Bi or Po can be far wider than the real one, as it is in PbTe and Bi₂Te₃.", "With spin–orbit coupling a gap in r²SCAN is usually too narrow, so it needn't be nearer the real one than the gap without."], "caution": "Some of these results are doubtful; see the notes after them.", "structure": {"origin_choice": 2, "cell": {"a": 5.264, "c": 11.239}, "sites": [["Li", "4a", 0, 0.25, 0.125], ["Bi", "4b", 0, 0.25, 0.625], ["F", "16f", 0.158, 0.0243, 0.795]], "relaxed_in": "r²SCAN", "starting_structure": "a measured one from the Crystallography Open Database"}, "values": {"refractive_index_at_long_wavelengths": 1.68, "electronic_permittivity": 2.84, "refractive_index_at_589_nm": 1.71, "refractive_index_at_589_nm_by_polarisation": {"across c": 1.7, "along c": 1.72}, "birefringence_at_long_wavelengths": 0.021, "birefringence_at_589_nm": 0.021, "abbe_number": 44, "onset_of_direct_absorption_at_1_per_μm_eV": 6.53, "onset_above_band_gap_eV": 0.26, "onset_of_direct_absorption_at_10_per_μm_eV": 6.85, "direct_absorption_at_589_nm_per_μm": 0, "efficiency_of_an_ideal_solar_cell_0.5_μm_thick_by_direct_absorption_percent": 0.0}, "ground_state": {"method": "r²SCAN", "program": "dft", "energy_above_hull_meV_per_atom": 0, "magnetic_order": "none"}, "notes_on_the_results": {"notes": ["Every transition is moved up by 0.90 eV, which makes the least direct gap 6.53 eV, as in HSE06. The band gap in HSE06 is 6.27 eV, and without phonons nothing is absorbed between the two.", "The transition across r²SCAN's least direct gap, at a point near k = (0.47, 0.03, 0), is weak: its Kane energy 2|p|²/m is 0.40 eV, as a mean over polarisations (0.00 across c and 1.2 along c). The first transition at that point whose mean Kane energy is 1 eV or more lies 0.66 eV higher.", "Some polarisation reaches 1 per μm at 6.53 eV, and at 6.62 eV all of them do, a spread of 0.09 eV. By axis, it is first reached at 6.62 eV across c and 6.53 eV along c.", "Up to 14 eV, the mean ε₂, smoothed, has peaks of 3.5 at 7.3 eV, 4.3 at 8.1 eV and 4.7 at 9.7 eV.", "Spin–orbit coupling, which is left out, narrows the least direct gap by 0.88 eV, and may move the onsets by as much.", "The remaining notes are on the crystal's structure and ground state.", "Learned potentials relaxed some other structures of this formula and put them higher, and DFT didn't calculate them, so one may still be lower."]}, "run_times": {"this_property": ["HSE06 single point with band energies (12 atoms, 32 k-points, bands at 3 k-points): 15 s on 16 vCPUs (AMD EPYC).", "r²SCAN single point with independent-particle optics, 2 runs (12 atoms, 128 k-points): 9 s (1 k-point for the optics, 25 empty bands) and 98 s (38 empty bands) on 4 vCPUs (AMD EPYC).", "Together these used 11 vCPU-minutes."]}}